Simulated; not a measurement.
{"material": "amorphous Sc₀.₇Si₀.₃O₁.₆₅ on GaN", "family": "amorphous insulators on GaN and silicon carbide", "design": {"channel": "GaN", "host": "Sc", "guest": "Si", "share": 0.3, "nitrogen": 0}, "what": "band alignment of amorphous Sc₀.₇Si₀.₃O₁.₆₅ on GaN(0001)", "method": "The line-up is the mean of 10 stacks in r²SCAN, and the insulator's edges are the median of 6 vibrating cells in dielectric-dependent PBE0. All were quenched with the learned potential PET-MAD. The channel's edges are HSE06's, with spin–orbit coupling. The code is our DFT code, but for the channel's lattice and spin–orbit shift and the permittivity, which are VASP's. The interfaces are abrupt, with no interlayer. A stack has a gap if r²SCAN gives it over 0.3 eV at its one k-point. The others are averaged in, and the barriers are unsound if they are the majority. VASP is version 6.6.1, in our patched build r9 for the channel, and our patched build r10 for the permittivity. Stacks and cells of the glass are tested by their structures, with limits of our own, and those that fail are left out of the means. A stack fails if no chain of bonds leads through its insulator, if it holds a molecule of N₂, or if it partly crystallised. A cell of the glass fails for either of the last two reasons, and also counts as partly crystallised if neighbouring cations' bond-order vectors q₆ overlap by over 0.5 on average. One with a bond between two anions is also run in r²SCAN on 2×2×2 k-points, and fails unless it has a gap of at least 0.5 eV there. Any that fail several tests are counted under only one. The method's own check against measurements was made without these tests. In 3 of the 6 cells of the glass that count, the conduction edge passes over a different number of empty levels in the snapshot than at rest, so its shift with the vibrations is partly a change of level. PET-MAD gives forces in two ways, as the gradient of its energy and by a quicker direct prediction, which needn't agree with it. The glass alone was quenched with the gradient. The stacks, and the glasses in the method's own check against measurements, were quenched with the direct forces. On average, the middles of the stacks' films are 86% as dense as the glass. The optical permittivity is from r²SCAN in VASP.", "check_against_measurements": {"summary": "Barriers for holes were compared with 18 photoemission values from three groups, mostly of simple oxides on GaN. A change of insulator within one group's values was 0.63 eV off, against 1.03 eV for predicting no change, but among the metal oxides alone it was hardly better than predicting no change. Barriers for electrons failed the same check (1.6 eV off, no better than no change), and oxynitrides, the interface's own dipole and the other properties are unchecked.", "properties": {"barrier for holes": {"bar": "missed, with an error in a change of 0.63 eV, where 0.5 was allowed and predicting no change gives 1.03", "least_change_taken_as_resolved": "0.65 eV"}}, "failed": {"barrier for electrons": "an error in a change of 1.63 eV, against a bar of 0.50 and 1.60 for predicting no change"}}, "known_limit": "Against 12 measured cases on GaN and SiC, ten of this method's conduction edges were within about 0.8 eV, as often high as low. MgO's was about 3 eV too low, and that of an oxide of Al and Ti 1.5 eV too high. So a change in the barrier for electrons between insulators was no better than predicting none.", "caveats": ["By our own rule, a cell is partly crystallised if its cations' strongest Bragg peak is over half a perfect crystal's. Glassy ones have 0.15 to 0.4 of it, and some lie between.", "The hybrid's gaps of these glasses can miss those of real films by about 2 eV either way. Silica's is 9.9 eV against a measured 8.9 (Afanas'ev and Stesmans, 2000), and MgO's barriers on GaN are 2.3 eV for holes and 0.1 for electrons, against a measured 1.2 and 2.8 (Supardan and colleagues, 2019)."], "percent_of_stacks_with_a_gap": 100.0, "channel_gap_ev": 3.154, "values": {"electron_barrier_ev": 2.683, "hole_barrier_ev": 0.85, "insulator_gap_ev": 6.687, "density_g_cm3": 3.206, "optical_permittivity": 3.405}, "standard_errors_of_sampling": {"electron_barrier_ev": 0.092, "hole_barrier_ev": 0.128, "insulator_gap_ev": 0.081, "density_g_cm3": 0.063, "optical_permittivity": 0.069}, "tests_of_the_structures": {"stacks": {"calculated": 10, "passed": 10}, "cells_of_the_glass": {"calculated": 6, "passed": 6}}, "definitions": "The barrier for holes is the channel's valence edge less the insulator's, and that for electrons is the insulator's conduction edge less the channel's. By our own rule, the glass's valence edge passes over one filled level for every 20 anions, which in oxides usually puts it 0.2 to 0.7 eV under the highest, and with nitrogen can put it further. Its conduction edge passes over up to as many empty levels that are spread over fewer than ten atoms.", "run_times": ["r²SCAN and HSE06 on the channel's crystal in our DFT code (4 atoms): 11 s on 16 vCPUs (Intel Xeon).", "melt and quench of the insulator on the channel with PET-MAD, 10 runs (291 atoms): 1,056 to 1,921 s each on 16 vCPUs (AMD EPYC, Intel Xeon).", "r²SCAN relaxation of the stack in our DFT code, 10 runs (381 atoms): 415 to 1,038 s each on 16 vCPUs (AMD EPYC, Intel Xeon).", "melt, quench and vibrations of the glass with PET-MAD, on its energy's gradient, 6 runs (106 atoms): 4,862 to 5,026 s each on 4 vCPUs (AMD EPYC).", "r²SCAN relaxation of the glass in our DFT code, 6 runs (106 atoms): 108 to 220 s each on 16 vCPUs (AMD EPYC, Intel Xeon).", "levels of the glass in our DFT code, once with HSE06 and twice with dielectric-dependent PBE0, 6 runs (106 atoms): 182 to 493 s each on 16 vCPUs (AMD EPYC, Intel Xeon)."]}